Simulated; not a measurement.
{"formula": "BaCdSb2", "space_group": "I4/mmm", "property": "surface energy and work function", "of": {"face": "(0 0 1)", "terminations": ["half a plane of Ba, with Sb at 1.54 Å beneath it as cut", "half a plane of Ba, with 2 Sb at 2.75 Å beneath it as cut"]}, "method": {"name": "r²SCAN+rVV10 on a slab", "program": "dft", "known_error": "In our r²SCAN tests, work functions were 0.2 eV too low on average and up to 0.7 (37 faces of 16 crystals), and five elements' mean surface energies within 21% of measurement; compounds' are untested."}, "notes": ["The surface stress is rough: in our test on one face of a metal, it went from 0.8 to 1.9 N/m with the mesh and the thickness.", "The cut leaves half of one plane on each side, and a face that ends in a whole plane can have very different values.", "The cut breaks 19.3 Ba–Sb (3.57 Å) bonds per nm², for the two new faces together.", "The slab's two sides differ, so its energy and stress are their means, and any pair of numbers is in the order of the terminations.", "The slab is bare and stoichiometric. A learned potential (PET-OMat) chose its cut and starting positions, from which r²SCAN+rVV10 relaxed it, with its middle held. A reconstruction may have been missed, and no other thickness was tried.", "The values leave out spin–orbit coupling.", "The remaining notes are on the crystal's structure and ground state.", "A real form can lie above another if it is made at high pressure or temperature. DFT can also misrank two forms, as r²SCAN puts rutile above anatase, and hcp Co above bcc."], "caution": "Some of these results are doubtful; see the notes after them.", "structure": {"cell": {"a": 4.553, "c": 24.508}, "sites": [["Ba", "4e", 0, 0, 0.1122], ["Cd", "4d", 0, 0.5, 0.25], ["Sb", "4c", 0, 0.5, 0], ["Sb", "4e", 0, 0, 0.3251]], "relaxed_in": "r²SCAN+rVV10", "starting_structure": "a calculated one from the Materials Project", "slab": {"atoms": 16, "thickness_A": 12.3, "surface_cell": {"a": 6.44, "b": 6.44, "gamma": 90.0}}}, "values": {"mean_surface_energy_J_per_m2": 0.76, "work_function_eV": [1.85, 1.22], "mean_tensile_surface_stress_averaged_over_directions_N_per_m": -0.6, "outer_atoms_move_out_from_slab_middle_A": [{"Ba": -0.5}, {"Ba": -0.49}]}, "ground_state": {"method": "r²SCAN+rVV10", "program": "dft", "energy_above_hull_meV_per_atom": 16, "magnetic_order": "none"}, "notes_on_the_results": {"notes": ["Relaxed in a learned potential, the crystal itself gains a little by distorting, which may have lowered this surface energy by up to 0.03 J/m².", "A work function as low as this is doubtful, and the real one is probably higher.", "The final run, on a finer mesh than the relaxation's, leaves forces of up to 0.11 eV/Å, so the moves are rough.", "The remaining notes are on the crystal's structure and ground state.", "The crystal lies 16 meV per atom above another structure of this formula, one from our own calculations in space group Imm2."]}, "run_times": {"this_property": ["The learned potential PET-OMat, first guess at the structure, which DFT may not use (8 atoms): 7 s on 4 vCPUs (AMD EPYC).", "The learned potential PET-OMat, screening and relaxations of candidate slabs, 3 runs (at most 112 atoms): from 28 s (1 face) to 2.8 min (13 faces) on 16 vCPUs, summing to 4.1 min.", "r²SCAN+rVV10 relaxation in a fixed cell, 5 runs (cell with vacuum): from 44 s (16 atoms, 36 k-points, 5 steps) to 4.7 min (64 atoms, 16 k-points, 7 steps) on 16 vCPUs (AMD EPYC), summing to 12 min.", "r²SCAN+rVV10 single point, 10 runs: from 25 s (8 atoms, 960 k-points) to 2.8 min (64 atoms, 24 k-points, cell with vacuum) on 16 vCPUs (AMD EPYC), summing to 11 min.", "Together these used 7.0 vCPU-hours.", "These runs were for 5 cuts of its faces together."]}}